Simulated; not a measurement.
{"property": "formation energy and charge levels of a defect in a 2D semiconductor or insulator", "host": "monolayer InSe (GaSe type)", "formula": "InSe", "defect": "an adatom of Al", "symbol": "Al_ad", "series": ["Adatoms on monolayer InSe, with what is put in changing", "Monolayers with Al as an adatom, with the host changing"], "method": "Plane-wave PAW DFT in our DFT code, on a free-standing monolayer that repeats only in its plane, with no symmetry and no vibrations. r²SCAN+rVV10 made 94 rough relaxations in a cell of 36 sites at one k-point, from different sites, remade bonds, random moves and net spins, and from the lowest neutral shapes among 120 relaxations in the learned potential PET-MAD and in another. r²SCAN+rVV10 relaxed the lowest few at each charge in the main cell of 144 sites at Γ, and HSE06, which has no dispersion here, relaxed the lowest few of those, and each charge's shape at the next. r²SCAN+rVV10 also tried HSE06's lowest. rev-vdW-DF2 relaxed only r²SCAN+rVV10's lowest, or failing that HSE06's. Each of these three functionals has its own lattice, which is held. Forces were brought under 0.025 eV/Å. The charges from −2 to +2 were tried. The screened hybrid is a single point on HSE06's structure. It is r²SCAN with a share of exact exchange that follows the sheet's calculated screening, from 14% at short range to 100% at long range. Spin–orbit coupling is only in the values that name it, which are single points with any moment along the normal. Each listed charge's lowest state in the main cell was tested by our DFT code's search for lower electronic states. A charged cell is corrected to a lone defect by our own form of the dielectric-slab correction (after Komsa and others, Phys. Rev. X 4, 031044), with r²SCAN+rVV10's static polarisabilities and the far atoms' potentials.", "lab_check_and_known_error": "This kind missed its lab check for levels, sites and ionisation energies, and passed it for the type of doping. The levels were measured by tunnelling in Mo and W dichalcogenides on substrates, while these sheets are free, and are themselves uncertain by 0.1 to 0.35 eV. With spin–orbit shifts added, HSE06's one-electron levels missed 21 measured depths by 0.30 eV on average (14% of the gap, against a mark of 10%), mostly by being shallower, and ordered 87% of clearly different pairs rightly. Its charge transition levels missed 12 by 0.29 eV (15%), the screened hybrid's by 0.27 (14%), and both ordered only 55% rightly. HSE06 had the measured type of doping in 24 of 26 cases, and the site, shape or spin in 10 of 14, some of them measured on thicker crystals, and two hosts' ionisation energies missed by 3% on average. Before doubtful measurements were set aside those were 25 of 29, 10 of 15 and, for three hosts, 6%. No formation energy was checked against a measurement. In r²SCAN+rVV10, and mostly in Mo and W dichalcogenides, a cell about twice as large moved formation energies and levels by 0.02 eV on average (under 1% of the mean energy or gap), though a shallow carrier's can move by 0.2. In that functional VASP repeated 49 formation energies to 0.02 eV on average (0.7% of their mean size), and 99 levels to under 0.01 eV (0.3% of the gap). In 59 cases from across this kind, a search with three times the starts found an HSE06 state that was over 0.1 eV lower (4% of a typical gap) at 10 of 195 charges, by up to 0.85 eV, though at none in a Mo or W dichalcogenide.", "definitions": "A defect counts as named while its guests stay near their sites and no other atom leaves its own by most of a bond. Other defects of the same atoms, such as swaps, weren't searched in full. Charge transition levels are thermodynamic, between the lowest shapes and spins found at each charge, and include the weakly screened energy of charging a sheet in vacuum. Of the band gaps, only the screened hybrid's and G₀W₀'s have that energy too, so a level just beyond another method's edge (a negative depth) can be inside a free sheet's gap. The screened hybrid's depths can be a few tenths of an eV too large, as its gap is mostly wider than G₀W₀'s and lacks spin–orbit coupling. A substrate or a dielectric would narrow the gap, and make donors and acceptors shallower. A carrier spreads over the cell if its mean weight on the outer half of the atoms is over 60% of that on all. A charge that is only such a carrier isn't counted, and a method that doesn't hold a charge has no value for its levels. A defect that is positive at mid-gap acts as a donor, and one that is negative as an acceptor, while a neutral one may still be a deep trap. There two charges are given where a level lies within 0.1 eV, and a neutral defect's spread carrier counts as given up. The screening length is 2π times the in-plane polarisability. One-electron levels are Kohn–Sham eigenvalues above that method's valence band, aligned by the far atoms with no charge correction. They're among the ten bands on either side of the last filled one, less those that spread over the cell. Without spin or spin–orbit coupling each holds two electrons. HSE06's solid reservoirs have r²SCAN+rVV10's cells, which are scaled to its own minimum unless they hold layers, chains or molecules. In a limit that is rich in one of the host's elements, the monolayer sets the other's, and no further compound is considered. A method in which the monolayer is unstable against its elements has no such limits. Heights count from the bent sheet, and nearest atoms are in Å from the defect's middle, with z along the normal. Moments are Hirshfeld's. A small v is a vacancy.", "notes": ["In HSE06 and r²SCAN+rVV10 neutral Al_ad is metastable, since the same atoms are lower as another defect, which is described at the end. No barrier between them was calculated, and no other neutral value is of that form.", "Al_ad(0) is counted, in r²SCAN+rVV10 and the runs that start from it, with another shape. There: One Al lies 1.70 Å beyond the sheet's outer plane of atoms, in a hollow, with 3 Se at 2.84 Å.", "In r²SCAN+rVV10 the level to the charge -2 lies well inside the conduction band, and isn't listed.", "In the screened hybrid the charge +2 is stable over less than 0.15 eV, which is within the method's error."], "host_values": {"lattice_constants_Å": {"HSE06": [4.039], "r²SCAN+rVV10": [4.007], "rev-vdW-DF2": [4.049]}, "bonds_in_HSE06_Å": {"In–Se": [2.65], "In–In": [2.8]}, "band_gap_eV": {"HSE06": 2.27, "screened hybrid": 3.18, "r²SCAN+rVV10": 2.07, "rev-vdW-DF2": 1.46, "r²SCAN+rVV10 with spin–orbit coupling": 2.05, "G₀W₀ from r²SCAN, on HSE06's structure": 3.02}, "valence_band_from_the_vacuum_eV": {"HSE06": -6.43, "screened hybrid": -6.95, "r²SCAN+rVV10": -6.27, "rev-vdW-DF2": -6.16, "r²SCAN+rVV10 with spin–orbit coupling": -6.24}, "static_screening_length_in_r²SCAN+rVV10_Å": 40.1, "carriers_trapped_by_the_perfect_sheet": {"about": "In the same cells and methods, the sheet with no defect was searched for a pair of holes or of electrons that traps itself, from joined atoms and broken bonds, and in HSE06 for a single carrier, from a few distortions. A positive depth means that they are lower trapped than in the band, and a negative one that the state is metastable. No barrier to trapping was calculated, and none of this was checked against a measurement.", "states": [{"carriers": "a hole", "structure_in_HSE06": "No bond is made or broken. The largest moment is 0.09 μB, on Se.", "transition": "(+1/0)", "above_the_valence_band_eV": {"HSE06": -0.24, "screened hybrid": 0.2}}, {"carriers": "two holes", "structure_in_HSE06": "One In lies 1.09 Å outwards from a site of In, with 3 Se at 2.52 Å. One In lies 1.09 Å outwards from a site of In, with 3 Se at 2.52 Å. Those two sites are 2.80 Å apart, one above the other.", "transition": "(+2/0)", "above_the_valence_band_eV": {"HSE06": -0.41, "screened hybrid": -0.05, "r²SCAN+rVV10": -0.74}}]}, "formation_energy_eV_per_formula_unit": {"HSE06": -1.29, "r²SCAN+rVV10": -1.2, "rev-vdW-DF2": -0.89}}, "formation_energy_when_neutral_eV": {"caution": "Some of these results are doubtful; see the notes after them.", "from fcc Al": {"HSE06": 2.26, "r²SCAN+rVV10": 2.46, "rev-vdW-DF2": 1.59}, "notes_on_the_results": {"caution": ["A carrier spreads over the cell, so this value depends on the cell's size. In r²SCAN+rVV10 it moves by +0.31 eV from Γ to the zone's boundary. At the charge 0, r²SCAN+rVV10 has another shape or spin than HSE06, and rev-vdW-DF2 starts from that. At the charge 0 the same atoms were 0.1 eV lower as another defect, in HSE06, which isn't counted."]}}, "energy_released_as_the_free_neutral_atom_joins_the_sheet_eV": {"HSE06": 1.16, "r²SCAN+rVV10": 1.28, "rev-vdW-DF2": 1.76}, "charge_with_the_Fermi_level_at_mid_gap": {"HSE06": "+1", "screened hybrid": "+1", "r²SCAN+rVV10": "+1", "rev-vdW-DF2": "+1"}, "charges_stable_within_the_gap": {"HSE06": [1, 0], "screened hybrid": [2, 1, 0, -1]}, "charge_transition_levels": [{"transition": "(+2/+1)", "from_the_vacuum_eV": {"HSE06": -6.7, "screened hybrid": -6.64, "r²SCAN+rVV10": -6.57, "rev-vdW-DF2": -6.78, "r²SCAN+rVV10 with spin–orbit coupling": -6.56}, "above_the_valence_band_eV": {"HSE06": -0.26, "screened hybrid": 0.31, "r²SCAN+rVV10": -0.3, "rev-vdW-DF2": -0.63, "r²SCAN+rVV10 with spin–orbit coupling": -0.32}, "below_the_conduction_band_eV": {"HSE06": 2.53, "screened hybrid": 2.87, "r²SCAN+rVV10": 2.37, "rev-vdW-DF2": 2.09, "r²SCAN+rVV10 with spin–orbit coupling": 2.37}, "notes_on_the_results": {"caution": ["In HSE06 and the screened hybrid the perfect sheet's own level for trapped holes is deeper than this one or within 0.2 eV of it, so in this step the defect holds them little better, if at all."]}}, {"transition": "(+1/0)", "caution": "Some of these results are doubtful; see the notes after them.", "from_the_vacuum_eV": {"HSE06": -4.54, "screened hybrid": -4.5, "r²SCAN+rVV10": -4.56, "rev-vdW-DF2": -5.03, "r²SCAN+rVV10 with spin–orbit coupling": -4.55}, "above_the_valence_band_eV": {"HSE06": 1.9, "screened hybrid": 2.45, "r²SCAN+rVV10": 1.71, "rev-vdW-DF2": 1.13, "r²SCAN+rVV10 with spin–orbit coupling": 1.69}, "below_the_conduction_band_eV": {"HSE06": 0.37, "screened hybrid": 0.73, "r²SCAN+rVV10": 0.36, "rev-vdW-DF2": 0.33, "r²SCAN+rVV10 with spin–orbit coupling": 0.36}, "notes_on_the_results": {"caution": ["A carrier spreads over the cell, so this is a shallow, band-like level whose depth is mostly set by the cell's size, above all in the screened hybrid. In r²SCAN+rVV10 it moves by +0.30 eV from Γ to the zone's boundary. At the charge 0, r²SCAN+rVV10 has another shape or spin than HSE06, and rev-vdW-DF2 starts from that. At the charge 0 the same atoms were 0.1 eV lower as another defect, in HSE06, which isn't counted."]}}, {"transition": "(0/-1)", "caution": "Some of these results are doubtful; see the notes after them.", "from_the_vacuum_eV": {"HSE06": -4.12, "screened hybrid": -4.26, "r²SCAN+rVV10": -4.19, "rev-vdW-DF2": -4.03, "r²SCAN+rVV10 with spin–orbit coupling": -4.19}, "above_the_valence_band_eV": {"HSE06": 2.32, "screened hybrid": 2.68, "r²SCAN+rVV10": 2.08, "rev-vdW-DF2": 2.13, "r²SCAN+rVV10 with spin–orbit coupling": 2.05}, "below_the_conduction_band_eV": {"HSE06": -0.05, "screened hybrid": 0.5, "r²SCAN+rVV10": -0.01, "rev-vdW-DF2": -0.67, "r²SCAN+rVV10 with spin–orbit coupling": 0.0}, "notes_on_the_results": {"caution": ["A carrier spreads over the cell at one of the two charges, so this value depends on the cell's size. In r²SCAN+rVV10 it moves by -0.29 eV from Γ to the zone's boundary. At the charge 0, r²SCAN+rVV10 has another shape or spin than HSE06, and rev-vdW-DF2 starts from that. At the charge 0 the same atoms were 0.1 eV lower as another defect, in HSE06, which isn't counted."]}}], "agreement_of_the_methods": "HSE06, r²SCAN+rVV10 and rev-vdW-DF2 agree on the sign of the formation energy from the elements, and span 0.87 eV, or 35% of the largest. HSE06, screened hybrid, r²SCAN+rVV10 and rev-vdW-DF2 agree on its charge at mid-gap. From the vacuum, the 4 functionals' (+2/+1) levels span 0.21 eV, or 9% of HSE06's gap. From the vacuum, the 4 functionals' (+1/0) levels span 0.53 eV, or 23% of HSE06's gap. From the vacuum, the 4 functionals' (0/-1) levels span 0.23 eV, or 10% of HSE06's gap.", "states": [{"charge": 2, "method": "HSE06", "net_spin_μB": 1, "structure": "One Al lies 1.14 Å beyond the sheet's outer plane of atoms, in a hollow, with 3 Se at 2.51 Å.", "largest_moments_μB": ["Al 0.54", "Se 0.08", "Se 0.08", "Se 0.08"], "Bader_charges_e": ["Al +1.53"], "one_electron_levels_in_the_gap_eV": {"HSE06": ["0.18: up, filled, 45% on Se, 34% on Al, 21% on In", "1.39: down, empty, 37% on Se, 32% on Al, 32% on In"], "r²SCAN+rVV10 with spin–orbit coupling": ["0.13: filled", "1.20: empty"]}, "charge_correction_eV": 2.77, "nearest_atoms": ["Al 0.00 0.00 3.65", "Se 1.93 1.12 2.51", "Se -1.93 1.12 2.51", "Se 0.00 -2.23 2.51", "In 2.13 -1.23 1.17", "In 0.00 2.47 1.17", "In -2.14 -1.23 1.17"], "next_states_found": [{"higher_by_eV": {"HSE06": 0.15}, "net_spin_μB": 1, "structure": "One Al lies 1.30 Å beyond the sheet's outer plane of atoms, in line with a site of In along the normal, with 3 Se at 2.54 Å and 1 In at 3.01 Å. The sheet bends by 0.2 Å across the cell."}]}, {"charge": 1, "method": "HSE06", "net_spin_μB": 0, "structure": "One Al lies 1.87 Å beyond the sheet's outer plane of atoms, in line with a site of In along the normal, with 3 Se at 2.92 (×2) and 2.94 Å and 1 In at 3.35 Å.", "Bader_charges_e": ["Al +0.79"], "one_electron_levels_in_the_gap_eV": {"HSE06": ["0.03: filled, 58% on Se, 28% on In, 13% on Al"], "r²SCAN+rVV10 with spin–orbit coupling": ["0.06 (×2): filled"]}, "charge_correction_eV": 0.73, "nearest_atoms": ["Al 0.00 0.00 4.41", "Se 1.93 -1.12 2.52", "Se -0.02 2.24 2.52", "Se -1.96 -1.12 2.53", "In -0.02 0.00 1.06"], "next_states_found": [{"higher_by_eV": {"HSE06": 0.0}, "net_spin_μB": 0, "structure": "One Al lies 1.75 Å beyond the sheet's outer plane of atoms, in a hollow, with 3 Se at 2.89 Å."}]}, {"charge": 0, "method": "HSE06", "net_spin_μB": 1, "structure": "One Al lies 1.84 Å beyond the sheet's outer plane of atoms, in line with a site of In along the normal, with 3 Se at 2.91 Å and 1 In at 3.33 Å.", "Bader_charges_e": ["Al +0.77"], "electrons_spread_over_the_cell": 1, "one_electron_levels_in_the_gap_eV": {"HSE06": ["0.02: up, filled, 57% on Se, 27% on In, 16% on Al", "0.04: down, filled, 56% on Se, 27% on In, 17% on Al"], "r²SCAN+rVV10 with spin–orbit coupling": ["0.13 (×2): filled"]}, "nearest_atoms": ["Al 0.00 0.00 4.37", "Se -1.93 -1.11 2.51", "Se 1.95 -1.11 2.51", "Se 0.01 2.25 2.51", "In 0.01 0.01 1.04"], "next_states_found": [{"higher_by_eV": {"HSE06": 0.01}, "net_spin_μB": 1, "structure": "One Al lies 1.73 Å beyond the sheet's outer plane of atoms, in a hollow, with 3 Se at 2.88 Å."}, {"higher_by_eV": {"HSE06": 0.12}, "net_spin_μB": 1, "structure": "One Al lies 1.85 Å beyond the sheet's outer plane of atoms, in a hollow, with 3 Se at 2.73 and 2.93 (×2) Å."}]}, {"charge": -1, "method": "HSE06", "net_spin_μB": 0, "structure": "One Se lies 0.82 Å outwards and 0.76 Å sideways from a site of Se, with 1 Al at 2.60 Å and 2 In at 2.62 and 2.68 Å. From it, that site's other neighbours are 1 In at 3.74 Å. One Al lies 1.92 Å beyond the sheet's outer plane of atoms, bridging two atoms, with 2 Se at 2.60 and 2.76 Å. Of the host's atoms, these have drawn together: In–In from 4.04 to 2.90 Å. Of the host's atoms, these have drawn apart: In–Se from 2.65 to 3.23 Å.", "Bader_charges_e": ["Se -1.00", "Al +0.79"], "one_electron_levels_in_the_gap_eV": {"HSE06": ["0.10: filled, 65% on Se, 34% on In", "0.74: filled, 44% on Se, 38% on Al, 18% on In", "1.24: filled, 53% on In, 36% on Se, 11% on Al"], "r²SCAN+rVV10 with spin–orbit coupling": ["0.04 (×2): filled", "0.10 (×2): filled", "0.82 (×2): filled", "1.23 (×2): filled"]}, "charge_correction_eV": 0.69, "nearest_atoms": ["Se -1.10 0.42 3.54", "Al 1.10 -0.42 4.64", "In -0.58 2.12 1.53", "In -1.59 -1.37 1.69", "In -3.46 2.27 1.30", "Se 2.25 0.91 2.51", "Se 0.47 -2.75 2.68", "In 2.43 -1.45 1.40", "Se -5.52 1.00 2.58", "Se 0.19 4.42 2.71", "Se -3.71 -2.61 2.71"]}], "lowest_neutral_shapes_of_the_search": [{"method": "r²SCAN+rVV10, roughly, in the small cell", "above_the_lowest_eV": 0.0, "net_spin_μB": 1, "structure": "One Al lies 1.78 Å beyond the sheet's outer plane of atoms, in a hollow, with 3 Se at 2.80 and 2.85 (×2) Å."}, {"method": "r²SCAN+rVV10, roughly, in the small cell", "above_the_lowest_eV": 0.03, "net_spin_μB": 1, "structure": "One Al lies 1.81 Å beyond the sheet's outer plane of atoms, in a hollow, with 3 Se at 2.84 (×2) and 2.89 Å."}, {"method": "r²SCAN+rVV10, roughly, in the small cell", "above_the_lowest_eV": 0.1, "net_spin_μB": 1, "structure": "One Al lies 1.93 Å beyond the sheet's outer plane of atoms, in line with a site of In along the normal, with 2 Se at 2.81 Å."}, {"method": "r²SCAN+rVV10, roughly, in the small cell", "above_the_lowest_eV": 0.21, "net_spin_μB": 1, "structure": "One Al lies 1.80 Å beyond the sheet's outer plane of atoms, in line with a site of In along the normal, with 3 Se at 2.74, 2.85 and 2.94 Å."}], "the_same_neutral_atoms_as_another_defect": {"lower_by_eV": {"HSE06": 0.13, "r²SCAN+rVV10": 0.41}, "method": "HSE06", "net_spin_μB": 1, "structure": "One In lies 0.64 Å from the sheet's middle plane, with 2 Se at 2.69 and 2.93 Å, 1 Al at 2.84 Å and 4 In at 2.92, 3.07, 3.23 and 3.32 Å. One In lies 0.65 Å from the sheet's middle plane, with 2 Se at 2.69 and 2.93 Å, 1 Al at 2.83 Å and 4 In at 2.92, 3.07, 3.23 and 3.32 Å. One Al lies 0.34 Å outwards from a site of In, with 3 Se at 2.42 and 2.45 (×2) Å and 2 In at 2.83 Å. A site of In is empty, and around it Se–Se is 4.05 (×2) and 4.39 Å, against 4.04 Å in the perfect sheet. Those two sites are 2.80 Å apart, one above the other."}, "run_times": ["r²SCAN+rVV10 single point in our DFT code (36 atoms): 12 s on 4 vCPUs (AMD EPYC).", "r²SCAN+rVV10 rough relaxations of the search, up to eight in turn, in our DFT code, 16 runs (37 atoms): 63 to 4,809 s each on 4 vCPUs (AMD EPYC, Intel Xeon).", "relaxations with a learned potential, and not DFT (37 atoms): 7 s on one shared H100.", "relaxations with the learned potential PET-MAD, and not DFT (37 atoms): 83 s on 16 vCPUs (AMD EPYC).", "r²SCAN+rVV10 single point in our DFT code, 6 runs (144 to 145 atoms): 79 to 447 s each on 16 vCPUs (AMD EPYC, Intel Xeon).", "r²SCAN+rVV10 relaxation in our DFT code, 12 runs (145 atoms): 154 to 790 s each on 16 vCPUs (AMD EPYC, Intel Xeon).", "r²SCAN+rVV10 relaxation in our DFT code, in which at least one calculation stopped for want of memory, 2 runs (145 atoms): 282 to 361 s each on 16 vCPUs (AMD EPYC).", "r²SCAN+rVV10 relaxation in our DFT code, 2 runs (145 atoms): 20 to 23 s each on one H200.", "HSE06 single point in our DFT code (144 atoms): 15 s on one H200.", "HSE06 relaxation in our DFT code, 2 runs (145 atoms): 668 to 1,500 s each on 16 vCPUs (AMD EPYC, Intel Xeon).", "HSE06 relaxation in our DFT code, 11 runs (145 atoms): 15 to 40 s each on one H200.", "r²SCAN+rVV10 search for a lower electronic state in our DFT code, 6 runs (145 atoms): 420 to 864 s each on 16 vCPUs (AMD EPYC, Intel Xeon).", "HSE06 search for a lower electronic state in our DFT code, 4 runs (145 atoms): 45 to 55 s each on one H200.", "HSE06 relaxation in our DFT code, 3 runs (145 atoms): 30 to 64 s each on one H100.", "HSE06 search for a lower electronic state in our DFT code, 3 runs (145 atoms): 51 to 87 s each on one H100.", "screened hybrid single point in our DFT code (144 atoms): 53 s on one H200.", "screened hybrid single point with a search for a lower electronic state in our DFT code (145 atoms): 171 s on one H100.", "rev-vdW-DF2 single point in our DFT code (144 atoms): 48 s on 16 vCPUs (AMD EPYC).", "rev-vdW-DF2 relaxation with a search for a lower electronic state in our DFT code, 4 runs (145 atoms): 127 to 354 s each on 16 vCPUs (AMD EPYC).", "r²SCAN+rVV10 spin–orbit single point in our DFT code (144 atoms): 18 s on one H200.", "r²SCAN+rVV10 spin–orbit single point with a search for a lower electronic state in our DFT code (145 atoms): 59 s on one H100.", "screened hybrid single point with a search for a lower electronic state in our DFT code, 3 runs (145 atoms): 70 to 164 s each on one H200.", "r²SCAN+rVV10 spin–orbit single point with a search for a lower electronic state in our DFT code, 3 runs (145 atoms): 23 to 55 s each on one H200.", "HSE06 search for a lower electronic state in our DFT code, in which at least one calculation stopped for want of memory (145 atoms): 1,559 s on 16 vCPUs (Intel Xeon)."]}